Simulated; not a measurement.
{"formula": "MgSiO3", "space_group": "Cmcm", "property": "Bader charges", "method": {"name": "r²SCAN, with Bader's analysis of the density", "program": "our DFT code", "known_error": "In our tests on over 100 crystals, our DFT code's and VASP's mean charges of an element differed by 0.01 e in the median, and by about 0.3 e at most, in perchlorates, where our DFT code's match a calculation with all the electrons."}, "notes": ["A Bader charge is not an oxidation state: in a salt it's usually smaller, and in an alloy it also counts how the atoms share the space.", "Our own script averages the atoms' charges, and gives any maximum of the density on a bond between two like atoms of a non-metal or metalloid to those atoms.", "The remaining notes are on the crystal's structure and ground state.", "The gap in r²SCAN is typically 20 to 30% too narrow, by our tests."], "structure": {"cell": {"a": 2.685, "b": 9.093, "c": 6.656}, "sites": [["Mg", "4c", 0, 0.2601, 0.25], ["Si", "4a", 0, 0, 0], ["O", "4c", 0, 0.9272, 0.25], ["O", "8f", 0, 0.3739, 0.5557]], "relaxed_in": "r²SCAN", "starting_structure": "a calculated one from the Materials Project"}, "values": {"mean_charges_e": {"Mg": 1.77, "Si": 3.32, "O": -1.7}, "mean_basin_volumes_Å3": {"Mg": 4.5, "Si": 2.5, "O": 11.2}}, "ground_state": {"method": "r²SCAN", "program": "our DFT code", "energy_above_hull_meV_per_atom": 246, "magnetic_order": "none"}, "notes_on_the_results": {"notes": ["The remaining notes are on the crystal's structure and ground state.", "The crystal lies 246 meV per atom above another structure of this formula, a measured one (COD 1548551) in space group P2_1/c."]}, "run_times": {"this_property": ["Our DFT code, r²SCAN single point with Bader charges (10 atoms, 450 k-points): 15 s on 4 vCPUs (AMD EPYC)."]}}